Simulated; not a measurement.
{"formula": "Sc2FeRu2Rh3B2", "space_group": "Pbam", "property": "plasma frequency and Fermi velocity", "method": {"name": "r²SCAN", "program": "The DFT code and BoltzTraP2 26.3.1", "known_error": "In our tests on 28 metals, its plasma frequencies missed the measured ones by 13% in the median and were mostly too high, most of all in the magnets Fe and FeSn, at 1.7 and 2.6 times the measured."}, "notes": ["BoltzTraP2 interpolated the bands from 1582 irreducible k-points. The sums over the Fermi surface are at 300 K, without spin–orbit coupling. The plasma frequency is Drude's, unscreened. All electrons are taken to have one mean free path λ, which isn't calculated. Correlations that make electrons heavier are left out.", "These are the figures of the magnetic order that is given, and can change much with that order.", "The remaining notes are on the crystal's structure and ground state.", "r²SCAN puts the magnetic metals Cr, Fe and Co too low in energy beside many of their compounds, so one that has been made can seem unstable, most of all where that element is among its competing phases.", "r²SCAN can give a metal moments that are too large, or that the real one lacks, and can choose the wrong order."], "values": {"plasma_frequency_eV": 2.88, "rms_fermi_velocity_1e5_m_per_s": 3.45, "resistivity_times_mean_free_path_1e-16_ohm_m2": 21.4, "lowest_plasma_frequency_eV": 2.11, "highest_plasma_frequency_eV": 3.81, "resistivity_times_mean_free_path_along_best_axis_1e-16_ohm_m2": 11.9, "resistivity_times_mean_free_path_along_worst_axis_1e-16_ohm_m2": 41.9}, "structure": {"cell": {"a": 9.233, "b": 9.325, "c": 3.024}, "sites": [["Sc", "4g", 0.1756, 0.3236, 0], ["Fe", "2a", 0, 0, 0], ["Ru", "4h", 0.0699, 0.7853, 0.5], ["Rh", "2d", 0, 0.5, 0.5], ["Rh", "4h", 0.2165, 0.0706, 0.5], ["B", "4g", 0.121, 0.631, 0]], "relaxed_in": "r²SCAN", "starting_structure": "a calculated one from the Materials Project"}, "ground_state": {"method": "r²SCAN", "program": "dft", "energy_above_hull_meV_per_atom": 21, "magnetic_order": "antiferromagnetic"}, "notes_on_the_results": {"notes": ["The plasma frequency is 3.81 eV along c, 2.43 along a and 2.11 along b, with a root mean square of 2.88. On their own k-mesh, these sums have 0.35 states per eV and atom at the Fermi level.", "The resistivity times λ is 11.9 × 10⁻¹⁶ Ω m² along c, 31.3 along a and 41.9 along b, with a harmonic mean of 21.4."]}, "run_times": {"this_property": ["r²SCAN single point with band energies, 12 runs (20 atoms, 352 k-points, spin-polarised): from 49 s (bands at 317 k-points) to 3.6 min (bands at 320 k-points) on 16 vCPUs, summing to 18 min.", "BoltzTraP2, band interpolation and Boltzmann transport, 4 runs (20 atoms): from 4 s (24 bands, 90 irreducible k-points) to 20 s (26 bands, 1,582 irreducible k-points) on 4 vCPUs (AMD EPYC), summing to 34 s.", "Together these used 4.7 vCPU-hours."]}}